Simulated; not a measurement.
{"formula": "Ca3ScTa3N8", "space_group": "R-3m", "property": "electric field gradients and quadrupole couplings", "method": {"name": "r²SCAN", "program": "dft", "known_error": "In our tests on 74 crystals, 83 quadrupole couplings of various elements lay typically 10% from the measured ones, and within 25% four times in five, though small ones can be far off."}, "notes": ["The gradients are for atoms at rest. Vzz is the tensor's principal value of largest size. A coupling is the size of eQVzz/h, for the isotope's tabulated quadrupole moment Q (Stone, IAEA, INDC(NDS)-0833, 2021). A site's number counts its element's sites in the structure's order.", "Spin–orbit coupling is left out, which can move the gradients at and beside Ta. In our tests it moved some heavy elements' by next to nothing, and Bi's in Bi₂Se₃ by over half."], "caution": "The crystal's structure or ground state is in some doubt; see the notes after the results.", "values": {"sites": {"Ca": {"Vzz_1e21_V_per_m2": -3.16, "asymmetry": 0.39, "isotope": "43Ca", "quadrupole_coupling_size_MHz": 3.12, "highest_NQR_line_MHz": 0.658}, "Sc": {"Vzz_1e21_V_per_m2": 1.33, "asymmetry": 0.0, "Vzz_axis": "along c", "isotope": "45Sc", "quadrupole_coupling_size_MHz": 7.09, "highest_NQR_line_MHz": 1.52}, "Ta": {"Vzz_1e21_V_per_m2": 23.6, "asymmetry": 0.22, "isotope": "181Ta", "quadrupole_coupling_size_MHz": 1812, "highest_NQR_line_MHz": 386}, "N1": {"Vzz_1e21_V_per_m2": -0.166, "asymmetry": 0.0, "isotope": "14N", "quadrupole_coupling_size_MHz": 0.082, "highest_NQR_line_MHz": 0.061}, "N2": {"Vzz_1e21_V_per_m2": -1.34, "asymmetry": 0.56, "isotope": "14N", "quadrupole_coupling_size_MHz": 0.662, "highest_NQR_line_MHz": 0.59}}}, "structure": {"cell": {"a": 6.303, "c": 16.726}, "sites": [["Ca", "9d", 0.5, 0, 0.5], ["Sc", "3a", 0, 0, 0], ["Ta", "9e", 0.5, 0, 0], ["N", "6c", 0, 0, 0.2623], ["N", "18h", 0.1609, 0.8391, 0.6007]], "relaxed_in": "r²SCAN", "starting_structure": "a calculated one from the Alexandria database"}, "ground_state": {"method": "r²SCAN", "program": "dft", "energy_above_hull_meV_per_atom": 83, "magnetic_order": "none"}, "notes_on_the_results": {"notes": ["The remaining notes are on the crystal's structure and ground state.", "In r²SCAN, a gap as narrow as this crystal's is often half the real one, or less."]}, "run_times": {"this_property": ["r²SCAN single point with electric field gradients (15 atoms, 6×6×6 k-mesh): 14 s on 4 vCPUs (AMD EPYC)."]}}